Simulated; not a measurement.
{"material": "amorphous SiO₂/largely crystalline HfO₂ with an oxide layer of 50% Ce and 50% Ga", "family": "dipole layers between amorphous silica and largely crystalline hafnia", "design": {"dopant": "Ce", "codopant": "Ga", "share": 50}, "added_cations_1e14_per_cm2": {"Ce": 3.63, "Ga": 3.63}, "method": "Learned potentials made this structure. NEP89 quenched the two films, and PET-MAD relaxed them, and then, with every mass set to 25 u, melted the middle of the stack at 5000 K, held it at 3200 K for 4.5 ps, cooled it to 1400 K in 9 ps and then to 100 K, and relaxed it. r²SCAN at 500 eV (PAW, Γ point, dipole correction) then relaxed it for up to 12 steps, towards 0.12 eV/Å. Atoms tagged 0 stayed where the potentials put them, and those tagged 2 moved as one body. The undoped stacks' and crystalline oxides' values were calculated beforehand in the DFT code, with the same PAW files. A threshold shift is the vacuum step of a blank, which is the same stack with a layer of HfO₂, less this stack's.", "check_against_measurements": "This method missed its check: for six elements, differences between mean shifts were 0.32 V off, where 0.25 was allowed and predicting no change gives 0.44. That supports a large change's direction, and not its size. The other quantities are unchecked. No measured shift was compared for Ce. No measured shift was compared for Ga.", "limits": "There is no silicon channel, gate metal or fixed charge, and the layer was put at the interface by hand. The potentials have no explicit long-range electrostatics. PET-MAD's energies favour large dipoles more than r²SCAN's do, so it probably exaggerates differences between layers. The slab's free faces can set its gap. The melt's height is fixed by an assumed volume for each oxide, which the added thickness mostly repeats.", "note": "This is one small glass. Its step scatters from glass to glass by 0.6 to 1.2 V, depending on the layer, so only the mean of many is a prediction. A state's shares are as the DFT code divides it among the atoms, and another division would give other shares.", "zero_of_the_shifts": "The blank only adds HfO₂ to HfO₂, which should shift nothing, yet its vacuum step lies 0.26 ± 0.05 V from that of the stack with no layer, for an unknown cause. So the zero of these shifts is unsure by about that much, and those from the blank were mostly more negative than the measured ones. This layer's mean shift is negative from the blank and positive from the stack with no layer, so the calculation doesn't show which way it moves a threshold.", "threshold_shift_of_all_cells_V": {"mean": -0.253, "standard_error": 0.059, "cells": 126, "mean_from_the_stack_with_no_layer": 0.024}, "r2SCAN": {"vacuum_step_hafnia_less_silica_eV": -0.26, "slab_gap_eV": 0.633, "highest_filled_state_shares": {"O": 0.95, "Si": 0.0, "Hf": 0.04, "Ce": 0.0, "Ga": 0.0}, "lowest_empty_state_shares": {"O": 0.04, "Si": 0.0, "Hf": 0.0, "Ce": 0.95, "Ga": 0.0}, "threshold_shift_V": -1.284, "largest_force_left_eV_per_angstrom": 0.078, "dopants": {"Ce": {"effective_coordination_number": 5.59, "oxygen_bond_angstrom": 2.284, "share_of_its_oxygens_on_Si": 0.38, "share_of_its_oxygens_on_Hf": 0.62}, "Ga": {"effective_coordination_number": 4.05, "oxygen_bond_angstrom": 1.862, "share_of_its_oxygens_on_Si": 0.33, "share_of_its_oxygens_on_Hf": 0.73}}, "Si_O_Si_bridges": 43, "oxygens_on_one_Si": 11, "O_O_bonds": 0}, "structure_from_the_learned_potentials": {"cell_angstrom": [10.5, 10.5, 29.0], "elements": "O Si Si Si O O O Si O O O O O O O Si O O Si Si O O Si O O Si O O Si O Si O Si O Si O O O Si O O O O O Si Si O O O Si O O O O Si O O Si O O O O O Si O Si O Si Si Si O O O O O Hf O Hf O O Hf Hf Hf Hf Hf O O O Hf O O O O Hf O Hf O O O O O O O O O O O O O Hf O Hf Hf O Hf Hf O O O O Hf Hf O O O Hf O O Hf O Hf Hf Hf O O O Hf O O O O Hf O O Ce O O O O O O Ga Ga Ga Ga O O O O Ce Ce O Ce O O O", "tags": "1110101001101010110001001000111010000111111011110110101010000101001110101111211111112121212222212212122212221221222111112111222111222211221221211111111111111111111111", "positions_angstrom": [[1.376, 7.174, 13.041], [6.358, 10.201, 10.012], [1.686, 6.954, 11.482], [6.634, 8.382, 7.426], [1.191, 9.11, 14.852], [3.826, 2.789, 8.741], [7.73, 0.409, 10.515], [9.465, 2.589, 8.194], [0.504, 2.255, 7.73], [8.806, 4.575, 15.379], [0.484, 5.982, 10.748], [0.215, 10.23, 7.687], [7.847, 7.006, 15.595], [9.564, 5.928, 6.006], [5.424, 0.95, 9.615], [0.152, 10.073, 6.052], [1.4, 0.807, 12.523], [7.585, 3.297, 10.966], [8.408, 1.641, 5.757], [4.251, 2.934, 7.201], [5.741, 6.997, 7.428], [5.667, 9.514, 11.293], [5.97, 5.375, 7.349], [7.142, 5.053, 6.285], [3.524, 4.552, 17.484], [5.689, 0.572, 6.019], [8.088, 7.968, 6.882], [10.138, 7.206, 8.317], [8.254, 6.902, 11.859], [1.132, 3.099, 11.205], [6.503, 4.605, 10.438], [8.391, 1.663, 7.392], [4.541, 6.252, 12.12], [6.766, 9.087, 8.868], [2.854, 0.858, 6.064], [1.548, 0.157, 5.392], [4.211, 0.313, 5.349], [1.293, 0.806, 9.892], [10.406, 7.361, 9.902], [5.675, 4.361, 15.501], [5.672, 5.943, 11.031], [9.004, 6.173, 13.181], [3.126, 6.318, 11.313], [4.683, 4.481, 6.902], [8.984, 6.138, 14.875], [5.902, 8.802, 12.727], [6.052, 9.821, 13.989], [9.411, 2.272, 9.757], [3.076, 2.492, 6.14], [4.773, 3.837, 14.187], [7.988, 5.573, 10.949], [6.43, 4.784, 8.784], [9.156, 7.818, 10.832], [9.149, 4.119, 7.797], [1.311, 7.5, 14.647], [2.651, 0.53, 7.675], [1.259, 8.154, 10.42], [9.586, 7.378, 6.783], [9.504, 0.503, 5.358], [8.792, 3.213, 5.358], [6.974, 1.133, 5.168], [5.264, 3.515, 10.701], [6.045, 9.573, 6.513], [4.531, 2.244, 10.082], [5.433, 1.809, 7.055], [8.686, 4.574, 6.303], [7.26, 7.913, 12.586], [8.307, 1.843, 10.889], [1.828, 1.618, 11.2], [1.196, 0.878, 8.309], [9.113, 1.798, 12.277], [10.424, 8.464, 5.886], [8.82, 9.58, 15.861], [6.839, 7.651, 18.063], [9.998, 5.242, 18.053], [8.439, 6.415, 18.591], [10.167, 1.253, 22.017], [3.412, 3.973, 19.599], [6.648, 2.53, 18.17], [8.403, 10.28, 19.997], [7.084, 8.803, 16.319], [10.224, 3.987, 19.701], [10.263, 9.204, 19.651], [6.782, 9.011, 19.662], [6.667, 5.032, 23.405], [1.026, 2.454, 20.054], [4.918, 8.984, 23.77], [4.992, 2.76, 20.286], [4.918, 7.616, 22.299], [3.331, 3.446, 14.739], [3.163, 3.782, 21.819], [6.667, 6.5, 22.011], [10.17, 3.781, 21.822], [10.166, 5.031, 23.408], [3.165, 1.252, 22.014], [8.242, 1.202, 18.506], [4.914, 3.735, 23.77], [1.42, 8.981, 23.771], [10.316, 1.317, 15.183], [10.166, 6.5, 22.015], [1.578, 10.241, 19.897], [1.419, 3.734, 23.782], [1.416, 0.924, 23.832], [8.417, 0.927, 23.831], [9.833, 7.851, 18.148], [8.413, 6.179, 23.829], [6.674, 3.78, 21.822], [4.918, 0.925, 23.824], [4.981, 8.19, 20.221], [4.917, 2.366, 22.298], [6.674, 9.029, 21.816], [0.14, 10.113, 16.322], [1.416, 7.616, 22.296], [1.416, 6.177, 23.829], [8.418, 7.618, 22.297], [2.902, 2.671, 16.498], [7.076, 1.664, 15.581], [3.372, 7.226, 18.264], [8.496, 2.536, 20.069], [1.299, 7.742, 20.122], [10.167, 10.278, 23.402], [3.079, 8.774, 19.654], [10.114, 0.3, 18.231], [5.052, 5.194, 19.483], [3.169, 6.501, 22.015], [6.669, 10.281, 23.401], [10.169, 9.03, 21.815], [3.941, 9.96, 18.328], [6.632, 3.894, 19.698], [8.417, 5.069, 20.07], [1.416, 2.368, 22.306], [8.419, 2.37, 22.304], [3.166, 10.277, 23.401], [8.422, 3.735, 23.78], [8.336, 7.763, 20.188], [1.567, 4.974, 19.561], [3.166, 5.03, 23.406], [6.67, 1.252, 22.011], [6.931, 10.165, 17.914], [4.919, 6.178, 23.832], [8.42, 8.984, 23.772], [7.277, 3.405, 16.419], [3.166, 9.029, 21.814], [7.044, 5.037, 17.817], [5.0, 6.09, 17.268], [10.485, 6.69, 15.249], [1.209, 3.675, 16.57], [2.479, 7.006, 15.633], [1.798, 0.902, 16.904], [3.432, 1.72, 11.131], [4.16, 0.919, 15.664], [5.659, 1.104, 14.577], [0.067, 1.549, 13.43], [10.211, 3.181, 15.746], [1.66, 1.189, 18.811], [1.502, 8.86, 17.513], [9.102, 2.699, 17.266], [4.593, 5.124, 13.235], [3.144, 2.305, 18.527], [1.33, 6.477, 17.766], [9.926, 4.108, 11.867], [5.156, 8.137, 16.093], [3.38, 9.448, 16.407], [4.709, 7.705, 12.859], [5.492, 2.569, 13.491], [0.051, 3.459, 13.755]]}, "structure_after_r2SCAN": {"cell_angstrom": [10.5, 10.5, 29.0], "elements": "O Si Si Si O O O Si O O O O O O O Si O O Si Si O O Si O O Si O O Si O Si O Si O Si O O O Si O O O O O Si Si O O O Si O O O O Si O O Si O O O O O Si O Si O Si Si Si O O O O O Hf O Hf O O Hf Hf Hf Hf Hf O O O Hf O O O O Hf O Hf O O O O O O O O O O O O O Hf O Hf Hf O Hf Hf O O O O Hf Hf O O O Hf O O Hf O Hf Hf Hf O O O Hf O O O O Hf O O Ce O O O O O O Ga Ga Ga Ga O O O O Ce Ce O Ce O O O", "tags": "1110101001101010110001001000111010000111111011110110101010000101001110101111211111112121212222212212122212221221222111112111222111222211221221211111111111111111111111", "positions_angstrom": [[1.285, 6.754, 12.924], [6.32, 10.158, 10.021], [1.692, 6.744, 11.375], [6.634, 8.382, 7.426], [0.997, 8.798, 14.613], [3.826, 2.789, 8.741], [7.686, 0.376, 10.519], [9.465, 2.589, 8.194], [0.504, 2.255, 7.73], [8.612, 4.297, 15.183], [0.482, 5.838, 10.588], [0.215, 10.23, 7.687], [7.646, 6.706, 15.448], [9.564, 5.928, 6.006], [5.386, 0.885, 9.581], [0.152, 10.073, 6.052], [1.432, 0.742, 12.519], [7.582, 3.248, 11.022], [8.408, 1.641, 5.757], [4.251, 2.934, 7.201], [5.741, 6.997, 7.428], [5.619, 9.451, 11.292], [5.97, 5.375, 7.349], [7.142, 5.053, 6.285], [3.307, 4.25, 17.271], [5.689, 0.572, 6.019], [8.088, 7.968, 6.882], [10.138, 7.206, 8.317], [8.212, 6.782, 11.759], [1.166, 3.047, 11.186], [6.544, 4.534, 10.415], [8.391, 1.663, 7.392], [4.496, 6.074, 12.072], [6.766, 9.087, 8.868], [2.854, 0.858, 6.064], [1.548, 0.157, 5.392], [4.211, 0.313, 5.349], [1.276, 0.768, 9.89], [10.408, 7.287, 9.89], [5.428, 4.033, 15.347], [5.748, 5.828, 11.116], [8.872, 5.96, 13.07], [3.15, 6.17, 11.154], [4.683, 4.481, 6.902], [8.816, 5.878, 14.755], [5.842, 8.63, 12.667], [5.974, 9.564, 13.997], [9.387, 2.259, 9.75], [3.076, 2.492, 6.14], [4.55, 3.552, 14.008], [8.034, 5.511, 10.757], [6.43, 4.784, 8.784], [9.188, 7.738, 10.852], [9.149, 4.119, 7.797], [1.16, 7.184, 14.508], [2.651, 0.53, 7.675], [1.275, 8.034, 10.435], [9.586, 7.378, 6.783], [9.504, 0.503, 5.358], [8.792, 3.213, 5.358], [6.974, 1.133, 5.168], [5.295, 3.447, 10.662], [6.045, 9.573, 6.513], [4.53, 2.194, 10.061], [5.433, 1.809, 7.055], [8.686, 4.574, 6.303], [7.217, 7.79, 12.488], [8.293, 1.793, 10.881], [1.844, 1.557, 11.197], [1.196, 0.878, 8.309], [9.133, 1.708, 12.23], [10.424, 8.464, 5.886], [8.624, 9.256, 15.577], [6.578, 7.39, 17.817], [9.731, 5.001, 17.797], [8.169, 6.157, 18.35], [9.883, 0.929, 21.759], [3.154, 3.667, 19.385], [6.395, 2.256, 17.928], [8.101, 9.994, 19.749], [6.859, 8.563, 16.057], [9.899, 3.628, 19.384], [9.968, 8.92, 19.423], [6.476, 8.721, 19.41], [6.383, 4.708, 23.147], [0.741, 2.13, 19.788], [4.634, 8.66, 23.512], [4.729, 2.448, 20.028], [4.635, 7.292, 22.041], [3.085, 3.149, 14.492], [2.879, 3.458, 21.562], [6.383, 6.176, 21.753], [9.886, 3.457, 21.564], [9.883, 4.706, 23.15], [2.881, 0.928, 21.756], [7.968, 0.899, 18.276], [4.63, 3.411, 23.512], [1.136, 8.657, 23.513], [10.054, 1.107, 15.07], [9.882, 6.176, 21.757], [1.292, 9.937, 19.647], [1.135, 3.41, 23.524], [1.132, 0.599, 23.574], [8.133, 0.603, 23.573], [9.569, 7.604, 17.908], [8.129, 5.855, 23.571], [6.39, 3.455, 21.564], [4.634, 0.601, 23.566], [4.709, 7.863, 19.965], [4.634, 2.042, 22.04], [6.39, 8.705, 21.558], [-0.084, 9.802, 16.109], [1.132, 7.291, 22.039], [1.132, 5.853, 23.571], [8.134, 7.294, 22.039], [2.709, 2.399, 16.298], [6.999, 1.436, 15.406], [3.109, 6.923, 18.069], [8.195, 2.216, 19.849], [1.017, 7.432, 19.848], [9.883, 9.954, 23.144], [2.806, 8.477, 19.426], [9.816, -0.006, 17.961], [4.777, 4.902, 19.276], [2.885, 6.177, 21.757], [6.385, 9.957, 23.143], [9.885, 8.706, 21.557], [3.713, 9.675, 18.138], [6.355, 3.604, 19.476], [8.156, 4.765, 19.802], [1.132, 2.044, 22.048], [8.135, 2.046, 22.046], [2.882, 9.953, 23.143], [8.138, 3.411, 23.523], [8.043, 7.477, 19.935], [1.278, 4.64, 19.297], [2.882, 4.706, 23.148], [6.387, 0.928, 21.754], [6.668, 9.889, 17.631], [4.635, 5.854, 23.574], [8.136, 8.66, 23.514], [7.066, 3.187, 16.251], [2.882, 8.705, 21.556], [6.76, 4.787, 17.597], [4.734, 5.839, 17.06], [10.322, 6.402, 15.128], [1.024, 3.424, 16.445], [2.336, 6.707, 15.473], [1.587, 0.62, 16.656], [3.438, 1.658, 11.105], [4.015, 0.7, 15.526], [5.528, 0.892, 14.488], [0.041, 1.413, 13.386], [9.996, 2.938, 15.702], [1.446, 0.887, 18.575], [1.282, 8.595, 17.264], [8.921, 2.551, 17.249], [4.408, 4.906, 13.134], [2.918, 1.994, 18.313], [1.081, 6.166, 17.611], [9.951, 4.023, 11.847], [4.916, 7.846, 15.899], [3.174, 9.19, 16.194], [4.648, 7.536, 12.792], [5.319, 2.301, 13.327], [0.026, 3.324, 13.698]]}, "run_times": ["melt and quench of 2 cells with the learned potential PET-MAD, 64 runs (166 atoms): 2,570 to 5,156 s each on 4 vCPUs (AMD EPYC, Intel Xeon).", "r²SCAN relaxation, 128 runs (166 atoms): 388 to 4,850 s each on 16 vCPUs (AMD EPYC, Intel Xeon).", "HSE06 single point, 4 runs (166 atoms): 879 to 1,239 s each on 16 vCPUs (AMD EPYC, Intel Xeon)."]}